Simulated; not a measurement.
{"formula": "RbNbH2Cl8", "space_group": "P-1", "property": "relaxed structure and formation energy", "method": {"name": "r²SCAN+rVV10", "program": "dft"}, "notes": ["The hull is built from a list of measured and predicted phases of these elements, in the same method. Most of those were relaxed by a learned potential and then loosely by DFT, which in a few left the potential's cell as it was.", "In our tests the cohesive energies of 22 transition metals missed by 0.4 eV per atom on average, and a compound carries its elements' errors in proportion.", "A label such as Cl1 counts that element's sites, in the structure's order.", "The formation energy is relative to bcc Rb, bcc Nb, H₂ molecules and Cl₂ molecules.", "Our list of phases has no other structure of this formula, so none was compared.", "The gap of a halide in r²SCAN+rVV10 is typically 25 to 35% too narrow, by our tests."], "values": {"formation_energy_eV_per_atom": -1.401, "energy_above_hull_meV_per_atom": 27, "cohesive_energy_eV_per_atom": 3.3, "band_gap_eV": 2.56, "gap_is_direct": false, "least_direct_gap_eV": 2.63, "density_g_per_cm3": 2.49, "volume_Å3_per_atom": 25.8, "magnetic_order": "none", "dimensions_of_bonding": 3, "is_polar": false, "nearest_neighbours_Å": {"H–Cl": 1.31, "Nb–Cl": 2.36, "Rb–Cl": 3.3}, "neighbours": {"Rb": "10 Cl at 3.30 to 3.95 Å [2 more Cl at 4.48 Å]", "Nb": "6 Cl (2 at 2.36 and 4 at 2.37 Å) [NbCl₆ octahedron]", "H": "1 Cl at 1.31 Å, facing 1 Cl at 2.17 Å (Cl–H···Cl 168°)", "Cl1": "1 Nb at 2.37 Å and 2 Rb at 3.48 and 3.95 Å", "Cl2": "1 Nb at 2.36 Å and 1 Rb at 3.30 Å", "Cl3": "1 H at 2.17 Å (bonded to another atom) and 1 Nb at 2.37 Å", "Cl4": "1 H at 1.31 Å and 2 Rb at 3.41 and 3.58 Å (Rb–Cl–Rb 124°)"}, "lowest_mixture_of_other_formulas": [{"formula": "RbNbCl6", "space_group": "C2/c", "share_of_atoms": 0.667, "formation_energy_eV_per_atom": -1.826, "structure_is_from": "the Materials Project"}, {"formula": "HCl", "space_group": "Cmc2_1", "share_of_atoms": 0.333, "formation_energy_eV_per_atom": -0.632, "structure_is_from": "the Materials Project"}], "energy_above_that_mixture_meV_per_atom": 27}, "structure": {"cell": {"a": 6.168, "b": 6.567, "c": 8.088, "alpha": 75.25, "beta": 77.8, "gamma": 85.82}, "sites": [["Rb", "1a", 0, 0, 0], ["Nb", "1g", 0, 0.5, 0.5], ["H", "2i", 0.43, 0.2905, 0.1891], ["Cl", "2i", 0.0569, 0.5261, 0.7748], ["Cl", "2i", 0.1799, 0.8231, 0.3684], ["Cl", "2i", 0.3427, 0.314, 0.4582], ["Cl", "2i", 0.4863, 0.2331, 0.0423]], "relaxed_in": "r²SCAN+rVV10", "before_relaxation": {"source": "a calculated one from the Alexandria database", "space_group": "P-1", "cell": {"a": 6.705, "b": 7.117, "c": 8.708, "alpha": 70.58, "beta": 77.65, "gamma": 75.83}, "sites": [["Rb", "1a", 0, 0, 0], ["Nb", "1g", 0, 0.5, 0.5], ["H", "2i", 0.4231, 0.2439, 0.2237], ["Cl", "2i", 0.0555, 0.4876, 0.7647], ["Cl", "2i", 0.1393, 0.8026, 0.3822], ["Cl", "2i", 0.3408, 0.3009, 0.4617], ["Cl", "2i", 0.4726, 0.2053, 0.0814]]}}, "notes_on_the_results": {"notes": ["DFT reaches this structure both by itself and after a learned potential has taken the relaxation's first steps. No distortion of lower symmetry was looked for, except any that an order of spins or orbitals brings, so the crystal may be unstable against one.", "The crystal's strongest bonds, judged by their lengths, formed layers before its relaxation, and now form a three-dimensional network. A bond that joins them, Rb–Cl, has shortened from 4.65 to 3.95 Å.", "No moments survive from a start with parallel spins.", "The band gap is indirect, from a point near k = (0.14, 0.05, 0.44) to the zone-boundary point k = (0.5, 0.5, 0.5). The least direct gap lies at the zone-boundary point k = (0.5, 0.5, 0.5). Here k is in the reciprocal axes of the conventional cell."], "on_the_method": {"known_error": "On compounds with a large volume per atom in our tests, it missed measured formation enthalpies by 0.06 eV per atom and volumes by 1.7% on average. Its competing phases and elements may have used any of our builds. Put on one zero, their energies agreed within 0.13 meV per atom in nine of ten, but about one magnetic run in fifty ended in another state."}}, "run_times": {"relaxation_and_ground_state": ["The learned potential PET-MAD, first guess at the structure, which DFT may not use (12 atoms): 13 s on 4 vCPUs (Intel Xeon).", "r²SCAN+rVV10 single point, 2 runs (12 atoms, 32 k-points, spin-polarised): 5 to 8 s each on 16 vCPUs (AMD EPYC).", "r²SCAN+rVV10 relaxation, 5 runs (12 atoms): from 6 s (24 k-points, 2 steps) to 18 s (18 k-points, 8 steps) on 16 vCPUs, summing to 48 s.", "r²SCAN+rVV10 single point with band energies, 3 runs (12 atoms, 32 k-points): from 4 s (bands at 60 k-points) to 19 s (bands at 106 k-points) on 16 vCPUs, summing to 37 s.", "Together these used 27 vCPU-minutes."]}}